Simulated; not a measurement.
{"formula": "Sc3NbN4", "space_group": "Cmmm", "property": "Bader charges", "method": {"name": "r²SCAN, with Bader's analysis of the density", "program": "our DFT code", "known_error": "In our tests on over 100 crystals, our DFT code's and VASP's mean charges of an element differed by 0.01 e in the median, and by about 0.3 e at most, in perchlorates, where our DFT code's match a calculation with all the electrons."}, "notes": ["A Bader charge is not an oxidation state: in a salt it's usually smaller, and in an alloy it also counts how the atoms share the space.", "Our own script averages the atoms' charges, and gives any maximum of the density on a bond between two like atoms of a non-metal or metalloid to those atoms.", "Electrons between the atoms, as in an electride, count as an atom's unless the density has a maximum there."], "structure": {"cell": {"a": 6.331, "b": 8.904, "c": 3.139}, "sites": [["Sc", "2a", 0, 0, 0], ["Sc", "4f", 0.25, 0.25, 0.5], ["Nb", "2b", 0.5, 0, 0], ["N", "4h", 0.2539, 0, 0.5], ["N", "4i", 0, 0.2543, 0]], "relaxed_in": "r²SCAN", "starting_structure": "a calculated one from the Alexandria database"}, "values": {"mean_charges_e": {"Sc": 1.81, "Nb": 2.03, "N": -1.87}, "mean_basin_volumes_Å3": {"Sc": 8.6, "Nb": 11.1, "N": 12.9}}, "ground_state": {"method": "r²SCAN", "program": "our DFT code", "energy_above_hull_meV_per_atom": 47, "magnetic_order": "none"}, "run_times": {"this_property": ["Our DFT code, r²SCAN single point with Bader charges (8 atoms, 960 k-points): 21 s on 4 vCPUs (AMD EPYC)."]}}